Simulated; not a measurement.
{"formula": "Sr2RhZrO6", "space_group": "Fm-3m", "property": "optical response and colour of a metal", "method": {"name": "r²SCAN", "program": "dft", "known_error": "In our tests on 21 metals, its reflectance near 633 nm missed the measured one by 4 percentage points in the median, but by 19 to 28 in copper, TiN and AuAl₂, and in an earlier test by 38 in VN."}, "notes": ["The spectrum is that of independent particles, without local fields or spin–orbit coupling. The free electrons' damping isn't calculated, but taken as 0.1 eV. The transitions between bands are smeared by 0.1 eV, and their lifetimes, which would smooth peaks and dips, are left out.", "A reflectance is a flat surface's at normal incidence, and the colour is that of its mirror reflection in daylight. They and ε are means over polarisations. The film is free-standing and has that mean ε, and the sunlight is AM1.5G. The sphere is far smaller than the wavelength, and a value for a range is a mean over photon energy.", "These are the figures of the magnetic order that is given, and can change much with that order. The plasma energy and colour can be far off if the moments are false.", "The lowest plasmon is taken as the first energy at which ε₁ rises through zero with an ε₂ under 2, or under 5 if that zero is sharp. The strongest peak of energy loss can lie far higher.", "The remaining notes are on the crystal's structure and ground state.", "Without a U, r²SCAN can turn an insulating oxide or halide with moments into a metal.", "r²SCAN can give a metal moments that are too large, or that the real one lacks, and can choose the wrong order."], "caution": "The crystal's structure or ground state is in some doubt; see the notes after the results.", "values": {"unscreened_plasma_energy_of_free_electrons_eV": 2.03, "lowest_plasmon_eV": 0.97, "interband_onset_eV": null, "width_of_clear_window_above_plasmon_eV": 3.17, "reflectance_percent": {"450 nm": 15, "550 nm": 15, "633 nm": 14, "650 nm": 13}, "permittivity_at_633_nm": {"ε1": 4.7, "ε2": 0.28}, "interband_ε2": {"0.5 eV": 1.1, "0.75 eV": 0.22, "1 eV": 0.06, "1.25 eV": 0.02, "1.5 eV": 0.02, "2 eV": 0.28, "3 eV": 0.68, "5 eV": 5.2}, "colour_CIELAB": {"L*": 46, "a*": -2, "b*": -1, "C*": 2}, "sunlight_absorbed_by_an_opaque_piece_percent": 81, "daylight_through_a_10_nm_film_percent": 89, "absorption_of_a_small_sphere_in_water_um2_per_um3": {"400 to 700 nm": 2.4, "700 to 1350 nm": 1.3}, "mean_interband_ε2_from_800_to_2500_nm": 0.17}, "structure": {"cell": {"a": 8.045}, "sites": [["Sr", "8c", 0.25, 0.25, 0.25], ["Rh", "4a", 0, 0, 0], ["Zr", "4b", 0.5, 0.5, 0.5], ["O", "24e", 0.2446, 0, 0]], "relaxed_in": "r²SCAN", "starting_structure": "a calculated one from the Alexandria database"}, "ground_state": {"method": "r²SCAN", "program": "dft", "energy_above_hull_meV_per_atom": 9, "magnetic_order": "ferromagnetic"}, "notes_on_the_results": {"notes": ["With the transitions between bands, the lowest plasmon lies at 0.97 eV, where the mean ε₁ rises through zero and ε₂, with the free electrons' part, is 0.53.", "Up to 8 eV, the mean ε₂ of the transitions between bands has local peaks of 0.93 at 2.5 eV, 8.2 at 5.4 eV and 6.9 at 6.9 eV. It is already over 1 at 0.3 eV, the lowest energy that is looked at, so no onset is given. But it falls under 1 higher up. Counting only energies below 5 eV, it stays there longest from 0.51 eV, and that stretch ends at 4.13 eV. It stays under 1 from the plasmon up to 4.13 eV, which is a clear window of 3.17 eV.", "Between 0.5 and 5 eV, a small sphere of it in water absorbs with its most prominent peak at 0.76 eV, where its cross-section for each volume is 69 μm² per μm³ and ε is −3.3 + 1.1i. The sphere's plasmon needs ε₁ near −3.5 and a small ε₂.", "The remaining notes are on the crystal's structure and ground state.", "The crystal lies 9 meV per atom above another structure of this formula, one built by analogy with a form of Sr₂ZrVO₆, in space group P-1.", "The Rh ions lie on a symmetry axis and, by a rough count from the net moment, may have their d level partly filled. Uniform strains that split it led to no clearly lower state, but no run started from a Jahn–Teller distortion that alternates from ion to ion. So r²SCAN could have missed a gap that needs such a distortion, or an order of the orbitals or charges.", "The ground state leaves out spin–orbit coupling, which is strong on Rh, and can change or remove the moments, and with them the order and any gap."]}, "run_times": {"this_property": ["r²SCAN single point with independent-particle optics (10 atoms, 1,024 k-points, 105 bands, k·p interpolation between the k-points, spin-polarised): 1.7 min on 4 vCPUs (Intel Xeon)."]}}